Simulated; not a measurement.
{"formula": "SnB5O7F3", "space_group": "Cmc2_1", "property": "band gap", "method": {"name": "HSE06, without phonons or spin–orbit coupling, but for the values that name the coupling", "program": "dft"}, "notes": ["HSE06's band edges were sought on its k-mesh, at points where the ground state's bands lie at or near their edges, and where its own levels pointed to a narrower gap. So a place that symmetry doesn't fix is usually taken from those bands, and is only rough.", "The change that spin–orbit coupling makes to the gap is from HSE06 made self-consistent with it.", "Coordinates of k are in the reciprocal axes of the conventional cell."], "structure": {"cell": {"a": 9.973, "b": 8.668, "c": 8.098}, "sites": [["Sn", "4a", 0, 0.2233, 0], ["B", "4a", 0, 0.1804, 0.3765], ["B", "8b", 0.136, 0.359, 0.5698], ["B", "8b", 0.2347, 0.2423, 0.312], ["O", "4a", 0, 0.3157, 0.4905], ["O", "8b", 0.1146, 0.1769, 0.2684], ["O", "8b", 0.1515, 0.2759, 0.7227], ["O", "8b", 0.2436, 0.3249, 0.4549], ["F", "4a", 0, 0.0459, 0.4816], ["F", "8b", 0.134, 0.4811, 0.099]], "relaxed_in": "r²SCAN", "starting_structure": "a guess, made by putting other elements into another crystal's structure, and relaxing or resizing it with learned potentials"}, "values": {"band_gap_eV": 6.27, "gap_type": "indirect", "valence_top_at": "near k = (0.6, 0, 0)", "conduction_bottom_at": "near k = (0, 0.43, 0.38)", "least_direct_gap_eV": 6.45, "least_direct_gap_at": "near k = (0.56, 0.23, 0)", "band_gap_with_spin_orbit_eV": 6.15, "least_direct_gap_with_spin_orbit_eV": 6.24}, "ground_state": {"method": "r²SCAN", "program": "dft", "energy_above_hull_meV_per_atom": 0, "band_gap_eV": 5.4, "band_gap_with_spin_orbit_eV": 5.27, "magnetic_order": "none"}, "notes_on_the_results": {"on_the_method": {"known_error": "In our tests on 19 crystals other than halides to which it gave over 6 eV, HSE06 missed the measured gap, mostly an edge of absorption, by 0.65 eV on average, and was usually too narrow."}}, "run_times": {"this_property": ["HSE06 single point with band energies, 2 runs (32 atoms): 38 s (16 k-points, bands at 5 k-points) and 70 s (3×3×3 k-mesh, bands at 8 k-points) on 16 vCPUs (AMD EPYC).", "HSE06+SOC single point with band energies (32 atoms, 16 k-points, bands at 5 k-points): 3.8 min on 32 vCPUs (AMD EPYC).", "Together these used 2.5 vCPU-hours."]}}